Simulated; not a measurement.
{"formula": "AgNb2PS10", "space_group": "C2/c", "property": "effective masses", "method": {"name": "r²SCAN+rVV10 without spin–orbit coupling or phonons, as the bare bands' conductivity masses, averaged over each edge's carriers at 300 K", "program": "The DFT code and BoltzTraP2 26.3.1", "known_error": "We have no test on bands as narrow as its holes', whose masses depend strongly on the functional, and whose real carriers often hop as small polarons, while in our tests the electrons' masses of 12 semiconductors were 8% off HSE06's."}, "notes": ["The layers lie in the bc plane.", "A carrier's mass is the harmonic mean over directions.", "The distance to the next band is the least at one k-point, among the states within 0.1 eV of the edge.", "A density-of-states mass gives the effective density of states at 300 K, and can lie under the conductivity mass where a band isn't parabolic.", "Coordinates of k are in the reciprocal axes of the conventional cell.", "The remaining notes are on the crystal's structure and ground state.", "r²SCAN+rVV10 puts Cu's and Ag's filled d levels too high, so such a compound's gap is typically 0.6 to 1.1 eV too narrow, and can close."], "caution": "Some of these results are doubtful; see the notes after them.", "structure": {"cell": {"a": 24.162, "b": 7.727, "c": 12.95, "beta": 95.42}, "sites": [["Ag", "8f", 0.055, 0.0227, 0.0871], ["Nb", "8f", 0.1375, 0.4348, 0.2127], ["Nb", "8f", 0.1397, 0.4443, 0.5045], ["P", "8f", 0.0966, 0.109, 0.3605], ["S", "8f", 0.0418, 0.0842, 0.8748], ["S", "8f", 0.0626, 0.3836, 0.0646], ["S", "8f", 0.0647, 0.3572, 0.3483], ["S", "8f", 0.0656, 0.3709, 0.6262], ["S", "8f", 0.1364, 0.0913, 0.2268], ["S", "8f", 0.1522, 0.1144, 0.4895], ["S", "8f", 0.156, 0.344, 0.8586], ["S", "8f", 0.2106, 0.3582, 0.0987], ["S", "8f", 0.2105, 0.452, 0.3709], ["S", "8f", 0.2141, 0.3914, 0.6447]], "relaxed_in": "r²SCAN+rVV10", "starting_structure": "a calculated one from the Materials Project"}, "values": {"electron_mass_mₑ": 1.4, "electron_masses_by_direction_mₑ": {"along b": 0.73, "along c": 1.2, "normal to the bc plane": 25}, "electron_mass_within_layers_mₑ": 0.92, "electron_density_of_states_mass_mₑ": 2.0, "effective_density_of_conduction_states_at_300_K_per_cm3": 7.3e+19, "conduction_bottom_at": "zone-boundary point k = (0.5, 0.5, 0)", "distance_to_the_next_conduction_band_eV": 0.07, "hole_mass_mₑ": 12, "hole_masses_by_direction_mₑ": {"at 6° from c": 7.3, "along b": 15, "at 6° from the normal to the bc plane": 20}, "hole_mass_within_layers_mₑ": 9.8, "hole_density_of_states_mass_mₑ": 10, "effective_density_of_valence_states_at_300_K_per_cm3": 8.3e+20, "valence_top_at": "zone-boundary point k = (0.5, 0.5, 0)", "distance_to_the_next_valence_band_eV": 0.0}, "ground_state": {"method": "r²SCAN+rVV10", "program": "dft", "energy_above_hull_meV_per_atom": 0, "magnetic_order": "none"}, "notes_on_the_results": {"notes": ["A check of the slopes at some points suggests that the interpolation makes the holes about 8% too heavy."]}, "run_times": {"this_property": ["r²SCAN+rVV10 single point with band energies, 7 runs (56 atoms, 10 k-points): from 15 s (bands at 2 k-points) to 4.3 min (bands at 320 k-points) on 16 vCPUs (AMD EPYC), summing to 15 min.", "BoltzTraP2, band interpolation and Boltzmann transport (56 atoms, 13 bands, 380 irreducible k-points): 7 s on 4 vCPUs (AMD EPYC).", "Together these used 4.0 vCPU-hours."]}}